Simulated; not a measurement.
{"formula": "MgCuAs", "space_group": "P4/nmm", "property": "point defect", "of": {"defect": "Zn on Cu's site"}, "method": {"name": "HSE06 supercell at one k-point, with the atoms held where r²SCAN left them after a search in PBEsol, and corrected for its size", "program": "VASP 6.6.1, with our DFT code for the band gap and the permittivities, and pydefect 0.10.1 for the correction"}, "notes": ["Only the nearest neighbours are listed, so longer bonds may be left out.", "A shallow level's depth isn't the hybrid's own, since the model takes its mass and permittivity from the study in r²SCAN.", "The remaining notes are on the crystal's structure and ground state.", "A real form can lie above another if it is made at high pressure or temperature. DFT can also misrank two forms, as r²SCAN puts rutile above anatase, and hcp Co above bcc."], "caution": "Some of these results are doubtful; see the notes after them.", "structure": {"origin_choice": 2, "cell": {"a": 3.961, "c": 6.266}, "sites": [["Mg", "2c", 0.25, 0.25, 0.3209], ["Cu", "2a", 0.75, 0.25, 0], ["As", "2c", 0.25, 0.25, 0.7466]], "relaxed_in": "r²SCAN", "starting_structure": "a calculated one from the Materials Project"}, "values": {"host_band_gap_eV": 0.23, "stable_charges": [1, 0], "further_charges_may_be_stable": true, "transition_levels": [{"charges": "+1/0", "above_valence_band_eV": 0.22, "below_conduction_band_eV": 0.01, "kind": "shallow donor"}]}, "ground_state": {"method": "r²SCAN", "program": "our DFT code", "energy_above_hull_meV_per_atom": 22, "magnetic_order": "none"}, "notes_on_the_results": {"notes": ["Charges from +1 to −1 were calculated, in a supercell of 48 atoms whose images lie 10.1 Å apart. There, at one mean-value k-point, away from Γ, VASP relaxed ten defect structures with PBEsol, and then, with r²SCAN, the best at each charge that the defect held. A relaxation stops, often at its first step in the second functional, once it is predicted to gain under 4 meV more in the first or 8 meV in the second, and that gain is counted. One that runs out of steps may have up to 50 meV left. The size correction (after Kumagai and Oba) uses a static permittivity of 22 to 26 by axis, from our DFT code's perturbation theory with r²SCAN. That functional gives this crystal a direct gap of only 0.12 eV, so the permittivity is a rough one, from a coarse k-mesh that avoids the points of high symmetry.", "VASP then ran HSE06 on two of the defect's structures and on the perfect cell, with the atoms held. Those are the states that were stable in r²SCAN or might become so, and the hybrid hasn't tested any other charge. The valence-band top is the perfect cell's highest level, moved by r²SCAN's step from its k-point to the true top, and the gap of 0.2 eV is HSE06's by our DFT code.", "As the Fermi level rises through the gap, the defect's charge goes from +1 to 0. (+1/0) is shallow: no deeper state of its electron was found, and a hydrogen-like model with a calculated band mass of 0.5 free-electron masses binds it by roughly 0.011 eV. No negative state was found to be stable in the gap.", "Counting from the valence-band top, the study from r²SCAN's energies, in the same gap, has (+1/0) shallow, about 0.011 eV from the conduction-band bottom by a hydrogen-like model.", "At a charge of +1, it has 4 As at 2.54 Å, 4 Cu at 2.81 Å and 4 Mg at 2.91 Å, where Cu had 4 As at 2.54 Å, 4 Cu at 2.80 Å and 4 Mg at 2.82 Å.", "In HSE06 some of the charge is in a band at a charge of 0, so that state is left out.", "At a charge of −1 the extra electrons spread widely from each of the search's usual starting structures that settled in PBEsol, whose conduction band lies too low. So four distorted starting structures were relaxed again at a k-point where that band lies 0.89 eV higher. None gave a settled structure with those electrons localised in the gap. A DX centre isn't ruled out.", "These further numbers aren't settled. A state at a charge of 0 isn't counted, since some of the charge is in a band. If it is counted, then by HSE06's own states, at +1 and 0, (+1/0) lies 0.16 eV inside the conduction band. The energy of so spread an electron depends on the cell. At its one k-point, the perfect crystal's lowest empty level lies 0.47 eV above the conduction-band bottom, and the electron gains up to 0.17 eV by exchange with itself.", "The remaining notes are on the crystal's structure and ground state.", "Another structure of this formula, in space group Pnma, lies 7 meV per atom below the crystal.", "In r²SCAN, a gap as narrow as this crystal's is often half the real one, or less."], "on_the_method": {"known_error": "Twenty donors' levels were 0.13 eV from measured ones on average, but the eight deeper than 0.1 eV were 0.3 off and the worst 1.2."}}, "run_times": {"this_property": ["Our DFT code, r²SCAN single point (6 atoms, 96 k-points): 6 s on 4 vCPUs (AMD EPYC).", "Our DFT code, HSE06 single point with band energies, 2 runs (6 atoms, 245 k-points, bands at 5 k-points): 74 s to 1.7 min each on 16 vCPUs (AMD EPYC).", "Our DFT code, r²SCAN single point with band energies (6 atoms, 216 k-points, bands at 4 k-points): 7 s on 4 vCPUs (AMD EPYC).", "Our DFT code, r²SCAN DFPT permittivity and Born charges with their ground state (6 atoms, 108 k-points): 3.4 min on 4 vCPUs (AMD EPYC).", "Our DFT code, r²SCAN DFPT Γ-point phonons with their ground state (6 atoms, 108 k-points): 4.2 min on 4 vCPUs (AMD EPYC).", "pydefect, finite-size charge corrections, 10 runs: 2 to 3 s each on 4 vCPUs (AMD EPYC), summing to 24 s.", "Its runs, timed or not, include those on the perfect crystal, and the semilocal search for the defect's structures."]}}